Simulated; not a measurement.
{"formula": "AgZn2InS4", "space_group": "I-42m", "property": "Raman spectrum", "method": {"name": "harmonic modes at Γ, from force constants, Born charges and Raman tensors by perturbation theory in r²SCAN, with Placzek's formula for a powder's areas at 532 nm and 300 K, off resonance", "program": "The DFT code, with our own scripts for the modes, their symmetries and their areas", "known_error": "In our tests on 40 insulators, half of 110 measured Raman lines were met within 1.4%, and nine in ten within 7%; the line of largest area was the one that is measured strongest in 8 of 10 crystals (whose spectra we took from memory), and no efficiency was set against a measured one."}, "notes": ["Strongest means of largest area. Widths aren't calculated, and a narrow line may stand taller.", "Only a few kinds of bond are examined in naming a mode's motion, so it may also stretch others.", "Stability away from Γ wasn't calculated.", "The remaining notes are on the crystal's structure and ground state.", "r²SCAN puts Cu's and Ag's filled d levels too high, so such a compound's gap is typically 0.6 to 1.1 eV too narrow, and can close."], "caution": "Some of these results are doubtful; see the notes after them.", "values": {"lines_allowed_by_symmetry": 14, "strongest_line_cm-1": 325, "strongest_line_percent_of_area": 33, "strongest_line_efficiency_1e-9_per_cm_per_sr": 1000, "total_efficiency_1e-9_per_cm_per_sr": 3000, "lines": [{"frequency_cm-1": 56, "symmetry": "E", "area_percent_of_strongest": 30, "kinetic_energy_and_motion": "Ag 57%, Zn 29%"}, {"frequency_cm-1": 67, "symmetry": "B2", "area_percent_of_strongest": 6, "kinetic_energy_and_motion": "Ag 62%, In 28%"}, {"frequency_cm-1": 91, "symmetry": "E", "area_percent_of_strongest": 11, "kinetic_energy_and_motion": "In 52%, Zn 32%"}, {"frequency_cm-1": 94, "symmetry": "B1", "area_percent_of_strongest": 1, "kinetic_energy_and_motion": "Zn 90%"}, {"frequency_cm-1": 158, "symmetry": "E", "area_percent_of_strongest": 7, "kinetic_energy_and_motion": "Zn 72%"}, {"frequency_cm-1": 175, "symmetry": "B2", "area_percent_of_strongest": 6, "kinetic_energy_and_motion": "Zn 42%, In 35%"}, {"frequency_cm-1": 242, "symmetry": "B2", "area_percent_of_strongest": 12, "kinetic_energy_and_motion": "S 68%, Zn 28%; stretches Zn–S"}, {"frequency_cm-1": 246, "symmetry": "E", "area_percent_of_strongest": 22, "kinetic_energy_and_motion": "S 71%, Zn 18%"}, {"frequency_cm-1": 267, "symmetry": "A1", "area_percent_of_strongest": 85, "kinetic_energy_and_motion": "S 100%"}, {"frequency_cm-1": 278, "symmetry": "E", "area_percent_of_strongest": 4, "kinetic_energy_and_motion": "S 78%, Zn 20%; stretches Zn–S"}, {"frequency_cm-1": 300, "symmetry": "B1", "area_percent_of_strongest": 1, "kinetic_energy_and_motion": "S 90%; stretches Zn–S"}, {"frequency_cm-1": 319, "symmetry": "E", "area_percent_of_strongest": 11, "kinetic_energy_and_motion": "S 88%; stretches In–S"}, {"frequency_cm-1": 325, "symmetry": "A1", "area_percent_of_strongest": 100, "kinetic_energy_and_motion": "S 100%; stretches In–S"}, {"frequency_cm-1": 334, "symmetry": "B2", "area_percent_of_strongest": 3, "kinetic_energy_and_motion": "S 86%; stretches In–S"}], "optical_modes_by_where_symmetry_allows_them": {"Raman": "2A1 + 2B1", "Raman and infrared": "4B2 + 6E", "neither Raman nor infrared": "A2"}, "mean_electronic_permittivity": 5.99}, "structure": {"cell": {"a": 5.588, "c": 11.236}, "sites": [["Ag", "2a", 0, 0, 0], ["Zn", "4d", 0, 0.5, 0.25], ["In", "2b", 0, 0, 0.5], ["S", "8i", 0.2455, 0.2455, 0.3637]], "relaxed_in": "r²SCAN", "starting_structure": "a calculated one, made by putting other elements into a structure from the Materials Project or the Crystallography Open Database and relaxing it with the learned potential PET-OMat"}, "ground_state": {"method": "r²SCAN", "program": "dft", "energy_above_hull_meV_per_atom": 18, "magnetic_order": "none"}, "notes_on_the_results": {"notes": ["The line at 267 cm⁻¹ is 85% as strong as the strongest, so a small error could make them change places.", "In the vibration at 325 cm⁻¹, with the largest move of an atom taken as 0.1 Å, the first-order changes of length include +0.05 Å for Zn–S (2.35 Å long) and −0.10 Å for In–S (2.47 Å long).", "With a least direct gap of only 1.52 eV in r²SCAN, the Raman strengths are rough, and in our test a gap of 1.2 eV gave ZnO the wrong strongest line. They grow fast as a gap narrows, so any error in the gap shows in them, and a laser of 2.33 eV that is near the real gap, or above it, gives other strengths, by resonance.", "Polar modes are given at their transverse frequencies, with only the Raman area that is scattered within about 15 cm⁻¹ of those. Their longitudinal and oblique waves scatter at other frequencies, up to 356 cm⁻¹, and are left out of the lines, the total and the shares."]}, "run_times": {"this_property": ["r²SCAN DFPT Γ-point phonons, permittivity and Born charges with their ground state (8 atoms, 5×5×5 k-mesh, 7×7×7 k-mesh for the density and further k-points of its own for the field's response): 28 s on 16 vCPUs (AMD EPYC).", "r²SCAN DFPT Raman tensors and χ⁽²⁾ with their ground state (8 atoms, 4×4×4 k-mesh, 8×8×8 k-mesh for the density and further k-points of its own for the field's response): 2.5 min on 16 vCPUs (AMD EPYC).", "Together these used 47 vCPU-minutes."]}}